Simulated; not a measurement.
{"formula": "V2MnAl", "space_group": "Immm", "property": "magnetocrystalline anisotropy and orbital moments", "method": {"name": "r²SCAN with spin–orbit coupling, in the projected form, by second variation, summed by tetrahedra", "program": "dft", "known_error": "On 20 ferromagnetic metals in our tests, given their measured structures and orders, it had the measured easy direction for 16 and the anisotropy constant within a factor of two for 10, but another order can reverse its sign. r²SCAN has no unique form for spins that can tilt. On 60 random magnets with small cells, in the DFT code but with smearing, older PAW data and coarser k-meshes, the spin–orbit part in its multicollinear form, which we trust less, differed from the projected form's by a median of 21%, and had the other sign for 6. In the projected form, second variation came within 10% of self-consistent runs for 56 of the 58 of those that had both."}, "notes": ["In the calculated order, spins are opposed in all of the Mn–V pairs at 2.54 Å and in all of the V–V pairs at 2.61 Å. The real crystal's pattern can be another.", "The anisotropy is for 0 K, and includes the dipolar energy. We haven't tested the orbital moments against measurements.", "The remaining notes are on the crystal's structure and ground state.", "r²SCAN can give a metal moments that are too large, or that the real one lacks, and can choose the wrong order."], "values": {"anisotropy_constant_MJ_per_m3": 0.34, "anisotropy_energy_meV_per_magnetic_atom": 0.038, "easy_axis": "b", "hard_axis": "c", "direction_is_clear_of_the_k_point_error": true, "orbital_moments_μB": {"spins along b": {"V": -0.027, "Mn": 0.011}, "spins along a": {"V": -0.02, "Mn": 0.01}}}, "structure": {"cell": {"a": 3.06, "b": 4.208, "c": 8.484}, "sites": [["V", "4i", 0, 0, 0.2386], ["Mn", "2b", 0, 0.5, 0.5], ["Al", "2d", 0.5, 0, 0.5]], "relaxed_in": "r²SCAN", "starting_structure": "a calculated one from the Alexandria database"}, "ground_state": {"method": "r²SCAN", "program": "dft", "energy_above_hull_meV_per_atom": 53, "magnetic_order": "antiferromagnetic"}, "notes_on_the_results": {"notes": ["Spin–orbit coupling is added to the collinear state by second variation. In r²SCAN the spin moments within atomic spheres are V ±1.42, Mn ±2.77, Al ±0.04 μB. The magnetic atoms are taken to be those of V and Mn.", "The easiest direction is b. Spins along a cost 0.0383 meV per magnetic atom more, and along c, the hardest, 0.0501. The barrier between the first two is K = 0.337 MJ/m³, to within about 0.010 from the k-points and how they are summed.", "In meV per magnetic atom, the energy along a less that along b is made of +0.0324 from spin–orbit coupling in second variation with smearing, +0.0007 from removing the smearing and +0.0051 from the dipolar fields between the atoms (without a sample's shape). Half the change in each element's spin–orbit energy is V +0.0131, Mn +0.0185, Al +0.0004. That splits what two elements cause together equally between them, and would add up to the first part if second order were exact.", "Orbital moments are means over a site's atoms, projected on orthogonalised (Löwdin) atomic orbitals, in second variation, and positive where parallel to the atom's spin.", "The dipolar part is summed over the spin density of the run without spin–orbit coupling. It leaves out each atom's field on itself, taking an atom to be all the points that lie nearest to it. With touching spheres as the atoms, it would be +0.0056 meV per magnetic atom, in place of +0.0051.", "In its projected form, r²SCAN sees the spin density only along the direction that is being tested, so a tilt of the spins away from that direction has no exchange field.", "The finest k-mesh has 3,920 points. The directions' energies are summed on it by tetrahedra, which have no smearing but converge more slowly with the k-mesh. The density, the spin and orbital moments and the elements' shares have a Gaussian smearing of 0.1 eV. The PAW data and the cutoff, of 528 eV, are the defaults of the DFT code."]}, "run_times": {"this_property": ["r²SCAN single point (8 atoms, 490 k-points, spin-polarised): 41 s on 4 vCPUs (Intel Xeon).", "NumPy and SciPy, dipolar sum over the spin density: 6 s on 4 vCPUs (Intel Xeon).", "r²SCAN single point with force-theorem magnetic anisotropy, continued from the converged state (8 atoms, 490 k-points, 3,920-point k-mesh for the non-self-consistent bands, spin-polarised): 12 min on 4 vCPUs (Intel Xeon).", "Together these used 50 vCPU-minutes."]}}